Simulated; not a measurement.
{"formula": "CaSnO3", "space_group": "P2_1/c", "property": "electronic permittivity and Born charges", "method": {"name": "HSE06 perturbation theory, with the ions held, on the structure from r²SCAN", "program": "dft", "known_error": "In our tests of HSE06 on 19 crystals without moments, the electronic permittivity was typically 2% from the measured one, and at worst 35% too low."}, "notes": ["The indices and the reflectance, at normal incidence, hold well below the gap and above the vibrations, and the polarisability is by Clausius and Mossotti's relation. A single permittivity is a mean over directions, and the single index and the reflectance follow from the mean electronic permittivity. The principal indices are listed lowest first, and the birefringence is their spread.", "Tensors have x along a and y in the plane of a and b, and a Born tensor is that of the atom at its site's listed position, with a row for each direction of the field. An element's sites are numbered in the structure's order.", "The structure's stability wasn't tested in HSE06.", "The values leave out spin–orbit coupling.", "The remaining notes are on the crystal's structure and ground state.", "The gap in r²SCAN is typically 20 to 30% too narrow, by our tests."], "caution": "Some of these results are doubtful; see the notes after them.", "structure": {"cell": {"a": 6.433, "b": 5.499, "c": 7.324, "beta": 95.78}, "sites": [["Ca", "4e", 0.1122, 0.2317, 0.1638], ["Sn", "4e", 0.406, 0.7376, 0.0757], ["O", "4e", 0.1118, 0.68, 0.6114], ["O", "4e", 0.3054, 0.0868, 0.4498], ["O", "4e", 0.4322, 0.5606, 0.3319]], "relaxed_in": "r²SCAN", "starting_structure": "a calculated one from the Alexandria database"}, "values": {"electronic_permittivity": 3.6, "refractive_index": 1.9, "principal_refractive_indices": [1.87, 1.903, 1.921], "birefringence": 0.052, "reflectance_below_the_gap": 0.096, "electronic_polarisability_Å3_per_formula_unit": 7.15, "electronic_permittivity_tensor": [[3.56, 0, -0.06], [0, 3.69, 0], [-0.06, 0, 3.56]], "born_charges_e": [{"site": "Ca", "mean": 2.46, "tensor": [[2.58, -0.09, 0.01], [0.02, 2.3, -0.09], [0.07, 0.01, 2.49]]}, {"site": "Sn", "mean": 3.99, "tensor": [[3.51, -0.03, -0.17], [0.06, 4.34, -0.14], [-0.2, -0.14, 4.11]]}, {"site": "O1", "mean": -2.11, "tensor": [[-2.49, -0.14, 0.09], [-0.15, -1.96, 0.03], [0.04, 0.04, -1.89]]}, {"site": "O2", "mean": -2.07, "tensor": [[-2.05, 0.09, 0.06], [-0.01, -2.19, 0.22], [0.08, 0.27, -1.98]]}, {"site": "O3", "mean": -2.26, "tensor": [[-1.55, 0.28, 0.01], [0.34, -2.48, 0.1], [0.02, 0.24, -2.74]]}]}, "ground_state": {"method": "r²SCAN", "program": "dft", "energy_above_hull_meV_per_atom": 52, "magnetic_order": "none"}, "notes_on_the_results": {"notes": ["Those differ slightly, which adds to the error of any difference between the runs, and can by itself fail a check.", "The field's k-mesh was a little too coarse. So HSE06's response is corrected by two thirds of the change that r²SCAN shows from that mesh to a converged one, since HSE06's electronic permittivity changed by about that share in our tests. Uncorrected, the mean electronic permittivity is 3.58.", "The remaining notes are on the crystal's structure and ground state.", "The crystal lies 52 meV per atom above another structure of this formula, a measured one (COD 9015404) in space group Pnma."]}, "run_times": {"this_property": ["HSE06 single point (20 atoms, 12 k-points): 13 s on 16 vCPUs (Intel Xeon).", "HSE06 DFPT permittivity and Born charges with their ground state (20 atoms, 12 k-points): 10 min on 16 vCPUs (Intel Xeon).", "r²SCAN DFPT permittivity and Born charges with their ground state (20 atoms, 12 k-points): 74 s on 16 vCPUs (Intel Xeon).", "r²SCAN DFPT permittivity and Born charges with their ground state (20 atoms, 36 k-points, further k-points of its own for the field's response): 28 s on 16 vCPUs (Intel Xeon).", "Together these used 3.2 vCPU-hours."]}}